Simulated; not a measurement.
{"formula": "Sr2YbNbO6", "space_group": "P2_1/c", "property": "a calculation that gave no result", "of": "the electronic and static permittivities, Born charges and optical vibrations at Γ", "method": {"name": "the dielectric response, starting from the crystal as relaxed in r²SCAN+D4", "program": "our DFT code", "in_general": "Perturbation theory gives the electronic permittivity and, except in most magnets, the Born charges. Where it can't take the ground state's functional, another stands in. Harmonic vibrations give the ions' part. Against measurements, r²SCAN's electronic permittivity was typically 5% off (HSE06's 2%), at worst 31% high or 66% low, and the top frequency 3%. Across 120 crystals, r²SCAN's static permittivity was typically 4% off below 20, and 21% above. Our DFT code gives the electrons' response and force constants. A repeat uses VASP. Our own scripts take slopes where runs give only forces or Berry phases, impose symmetry and sum rules, find the modes, and apply Gonze and Lee's formulas."}, "notes": ["Its times may leave out other runs that it had begun."], "structure": {"cell": {"a": 5.776, "b": 5.822, "c": 9.992, "beta": 125.1}, "sites": [["Sr", "4e", 0.2572, 0.0336, 0.7498], ["Yb", "2a", 0, 0, 0], ["Nb", "2d", 0.5, 0, 0.5], ["O", "4e", 0.1858, 0.0223, 0.263], ["O", "4e", 0.2658, 0.7021, 0.0388], ["O", "4e", 0.3439, 0.2257, 0.0432]], "relaxed_in": "r²SCAN+D4", "starting_structure": "a measured one from the Crystallography Open Database"}, "notes_on_the_results": {"notes": ["The electrons did not reach self-consistency."]}, "run_times": {"this_calculation": ["Our DFT code, r²SCAN+D4 single point with Berry-phase polarisation, with its SCF unconverged, 30 runs (40 atoms, 112 k-points, spin-polarised): 16 to 40 min each on 16 vCPUs, summing to 14 h.", "Our DFT code, r²SCAN+D4 single point with Berry-phase polarisation, 2 runs (40 atoms, 112 k-points, spin-polarised): 8.2 to 22 min each on 16 vCPUs (AMD EPYC).", "Together these used 233 vCPU-hours."]}}